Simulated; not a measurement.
{"formula": "C10H12FeN6O2PdS4", "space_group": "P-1", "property": "surface energy and band edges", "of": {"face": "(0 1 1)", "termination": "N (out of NS2), with C at 0.89 Å, H at 1.57 Å, H at 1.92 Å, 2 S (out of NS2) at 2.09 Å and C2H at 2.60 Å beneath it as cut"}, "method": {"name": "r²SCAN+rVV10 on a slab", "program": "dft"}, "notes": ["The cut isn't flat, but goes round some atoms.", "The cut breaks 2.5 Fe–N (2.06 Å) bonds per nm², for the two new faces together.", "The slab is bare and stoichiometric. A learned potential (PET-OMat) chose its cut and starting positions, from which r²SCAN+rVV10 relaxed it, with its middle held.", "The remaining notes are on the crystal's structure and ground state.", "Without a U, the gap in r²SCAN+rVV10 of a compound with moments on an open d shell can be several times too narrow.", "r²SCAN+rVV10 can choose the wrong magnetic order, or give one to a crystal that really has none."], "caution": "Some of these results are doubtful; see the notes after them.", "values": {"surface_energy_J_per_m2": null, "ionisation_energy_eV": null, "electron_affinity_eV": null}, "structure": {"cell": {"a": 7.306, "b": 7.803, "c": 8.214, "alpha": 90.89, "beta": 92.73, "gamma": 69.87}, "sites": [["Fe", "1a", 0, 0, 0], ["Pd", "1h", 0.5, 0.5, 0.5], ["C", "2i", 0.0147, 0.4263, 0.3509], ["C", "2i", 0.0167, 0.3245, 0.4888], ["C", "2i", 0.2853, 0.8932, 0.3241], ["C", "2i", 0.3004, 0.1841, 0.9176], ["C", "2i", 0.3597, 0.6885, 0.8396], ["O", "2i", 0.0967, 0.2095, 0.921], ["N", "2i", 0.0023, 0.3982, 0.6373], ["N", "2i", 0.1868, 0.9537, 0.2075], ["N", "2i", 0.2233, 0.8064, 0.884], ["H", "2i", 0.0267, 0.366, 0.2301], ["H", "2i", 0.0362, 0.2739, 0.8173], ["H", "2i", 0.0296, 0.1822, 0.4793], ["H", "2i", 0.3191, 0.314, 0.8929], ["H", "2i", 0.3664, 0.1345, 0.0369], ["H", "2i", 0.3701, 0.0851, 0.824], ["S", "2i", 0.4175, 0.8179, 0.4919], ["S", "2i", 0.4465, 0.4784, 0.2166]], "relaxed_in": "r²SCAN+rVV10", "starting_structure": "a measured one from the Crystallography Open Database", "slab": {"atoms": 144, "thickness_A": 21.9, "surface_cell": {"a": 7.31, "b": 11.42, "gamma": 74.4}}}, "ground_state": {"method": "r²SCAN+rVV10", "program": "dft", "energy_above_hull_meV_per_atom": 281, "magnetic_order": "antiferromagnetic", "kind_of_order_is_decided_in_this_method": false}, "notes_on_the_results": {"notes": ["More than 3.5 Å below the face, neighbouring atoms move 0.5 Å against each other as the slab relaxes, so it may no longer be a piece of this crystal. So its figures are unreliable, and none is given as a value.", "The remaining notes are on the crystal's structure and ground state.", "Its volume ends 5% smaller than in the measured structure from which it began. The calculation leaves out thermal and zero-point expansion.", "With one of its ions in another spin state, the crystal lies about as low, and the real one may be in that state."], "on_the_method": {"known_error": "None applies, since it gives no value."}}, "run_times": {"this_property": ["The learned potential PET-OMat, first guess at the structure, which DFT may not use (72 atoms): 42 s on 4 vCPUs (AMD EPYC).", "The learned potential PET-OMat, screening and relaxations of candidate slabs, 5 runs: from 10 s (at most 96 atoms) to 20 min (at most 200 atoms, 6 faces) on 16 vCPUs, summing to 41 min.", "r²SCAN+rVV10 single point, 16 runs (spin-polarised): from 40 s (72 atoms, 6 k-points, cell with vacuum) to 7.4 min (216 atoms, 9 k-points, cell with vacuum) on 16 vCPUs (AMD EPYC), summing to 45 min.", "r²SCAN+rVV10 relaxation in a fixed cell, 8 runs (spin-polarised, cell with vacuum): from 2.0 min (72 atoms, 8 k-points, 10 steps) to 26 min (216 atoms, 4 k-points, 35 steps) on 16 vCPUs (AMD EPYC), summing to 80 min.", "r²SCAN+rVV10 single point with band energies, 6 runs (spin-polarised): from 18 s (72 atoms, 12 k-points, bands at 1 k-point) to 12 min (216 atoms, 9 k-points, bands at 14 k-points, cell with vacuum) on 16 vCPUs (AMD EPYC), summing to 34 min.", "HSE06 single point with band energies (72 atoms, 8 k-points, bands at 2 k-points, spin-polarised): 99 s on 32 vCPUs (AMD EPYC).", "HSE06 single point, 3 runs (spin-polarised, cell with vacuum): from 6.2 min (72 atoms, 6 k-points) to 22 min (144 atoms, 4 k-points) on 16 vCPUs (AMD EPYC), summing to 45 min.", "Together these used 66 vCPU-hours.", "These runs were for 4 cuts of its faces together."]}}